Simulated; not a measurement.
{"formula": "YVO4", "space_group": "I4_1/amd", "property": "infrared spectrum", "method": {"name": "r²SCAN, from the harmonic vibrations at Γ and the Born charges", "program": "dft", "known_error": "In our tests of r²SCAN on 200 measured infrared and Raman lines of 41 crystals, half of the frequencies were within 1.6% and nine in ten within 7%, soft ones worst, but no intensity was compared with a measurement."}, "notes": ["By symmetry, the optical modes are 2A1g + 4B1g + B2g + 5Eg, seen in Raman spectra alone; 3A2u + 4Eu, seen in infrared spectra alone; and A1u + A2g + B1u + 2B2u, seen in neither.", "The lines are at their harmonic, transverse frequencies. Stability away from Γ wasn't calculated. Only some are described one by one, mostly the strongest. Intensities are areas, averaged over directions and for a mole of the formula as it's written. A relative one has the largest as 100, and is null where symmetry forbids the line. Brackets give the direction of the field that is absorbed. Only the main shares of the kinetic energy are given. A line with no motion named may still stretch bonds.", "The remaining notes are on the crystal's structure and ground state.", "In our tests on thirteen oxides of pentavalent V, the gap in r²SCAN was from 13% narrower than the measured one to 30% wider, and more often wider."], "caution": "The crystal's structure or ground state is in some doubt; see the notes after the results.", "structure": {"origin_choice": 2, "cell": {"a": 7.129, "c": 6.284}, "sites": [["Y", "4a", 0, 0.75, 0.125], ["V", "4b", 0, 0.25, 0.375], ["O", "16h", 0, 0.066, 0.2014]], "relaxed_in": "r²SCAN", "starting_structure": "a measured one from the Crystallography Open Database"}, "values": {"infrared_active_lines": 7, "strongest_line_cm-1": 793, "its_intensity_km_per_mol": 2795, "total_intensity_km_per_mol": 5826, "highest_polar_longitudinal_frequency_cm-1": 968, "lines": [{"frequency_cm-1": 92, "symmetry": "B1u", "relative_intensity": null, "raman_active": false, "kinetic_energy": "O 100%", "motion": "turns VO₄ groups"}, {"frequency_cm-1": 197, "symmetry": "Eu (⊥ c)", "relative_intensity": 13, "raman_active": false, "kinetic_energy": "O 39%, Y 38%, V 23%"}, {"frequency_cm-1": 232, "symmetry": "A2u (∥ c)", "relative_intensity": 27, "raman_active": false, "kinetic_energy": "Y 52%, O 42%", "motion": "stretches Y–O"}, {"frequency_cm-1": 262, "symmetry": "Eu (⊥ c)", "relative_intensity": 10, "raman_active": false, "kinetic_energy": "O 83%, Y 17%", "motion": "stretches Y–O"}, {"frequency_cm-1": 312, "symmetry": "Eu (⊥ c)", "relative_intensity": 0, "raman_active": false, "kinetic_energy": "O 80%, V 20%", "motion": "bends VO₄ groups"}, {"frequency_cm-1": 453, "symmetry": "A2u (∥ c)", "relative_intensity": 0, "raman_active": false, "kinetic_energy": "O 65%, V 31%", "motion": "bends VO₄ groups"}, {"frequency_cm-1": 793, "symmetry": "Eu (⊥ c)", "relative_intensity": 100, "raman_active": false, "kinetic_energy": "O 68%, V 32%", "motion": "stretches V–O antisymmetrically"}, {"frequency_cm-1": 822, "symmetry": "A2u (∥ c)", "relative_intensity": 58, "raman_active": false, "kinetic_energy": "O 61%, V 38%", "motion": "stretches V–O antisymmetrically"}, {"frequency_cm-1": 914, "symmetry": "A1g", "relative_intensity": null, "raman_active": true, "kinetic_energy": "O 100%", "motion": "stretches V–O symmetrically"}], "all_absorbing_lines_cm-1": [197, 232, 262, 312, 453, 793, 822], "their_relative_intensities": [13, 27, 10, 0, 1, 100, 58]}, "measured": ["The measured highest Raman-active phonon that isn't an LO mode is 891 cm⁻¹, by Raman spectroscopy (quoted by Errandonea and Garg, arXiv:1805.12418, 2018).", "A measured frequency includes anharmonicity, which a harmonic one leaves out, and a mode that the measurement doesn't see can lie higher."], "ground_state": {"method": "r²SCAN", "program": "dft", "energy_above_hull_meV_per_atom": 0, "magnetic_order": "none"}, "notes_on_the_results": {"notes": ["The measured lines, matched by symmetry and order, are from Mittal et al. (arXiv:1902.08004).", "The Born charges, as means over directions and each element's atoms, are 4.37 for Y, 3.82 for V and −2.05 for O.", "The remaining notes are on the crystal's structure and ground state.", "Only estimates put some other structures of this formula higher, so one may still be lower. They rest on stored DFT results in the DFT code's r²SCAN and the DFT code's r²SCAN+rVV10, shifted by a fit to the scale of the DFT code's r²SCAN. Only the shift depends on structures that a learned potential relaxed."]}, "run_times": {"this_property": ["r²SCAN DFPT Γ-point phonons, permittivity and Born charges with their ground state (12 atoms, 4×4×4 k-mesh): 66 s on 16 vCPUs (AMD EPYC)."]}}